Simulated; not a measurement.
{"formula": "YIn3S6", "space_group": "P2_1/m", "property": "point defect", "of": {"defect": "S vacancy", "site": ["S", "2e", 0.1049, 0.25, 0.4515]}, "method": {"name": "HSE06 supercell at one k-point, with the atoms held where r²SCAN left them after a search in PBEsol, and corrected for its size", "program": "VASP 6.6.1, with our DFT code for the band gap and the permittivities, and pydefect 0.10.1 for the correction", "known_error": "Seven anion vacancies' levels were 0.5 eV from measured ones on average."}, "notes": ["Charges from +2 to 0 were calculated, in a supercell of 60 atoms whose images lie 10.8 Å apart. There, at one mean-value k-point, away from Γ, VASP relaxed ten defect structures with PBEsol, and then, with r²SCAN, the best at each charge that the defect held. A relaxation stops, often at its first step in the second functional, once it is predicted to gain under 4 meV more in the first or 8 meV in the second, and that gain is counted. One that runs out of steps may have up to 50 meV left. The size correction (after Kumagai and Oba) uses a static permittivity of 17 to 22 by axis. Of three sites it is on the one that is lowest at a charge of +2, by 0.06 and 0.34 eV in PBEsol. Its other charges were started only there, and on another site its levels may differ. Of the six sites that S has, only three were calculated.", "Only the nearest neighbours are listed, so longer bonds may be left out.", "The remaining notes are on the crystal's structure and ground state.", "The gap in r²SCAN is typically 20 to 30% too narrow, by our tests."], "caution": "Some of these results are doubtful; see the notes after them.", "structure": {"cell": {"a": 10.85, "b": 3.852, "c": 11.221, "beta": 111.95}, "sites": [["Y", "2e", 0.2019, 0.25, 0.051], ["In", "2e", 0.334, 0.25, 0.4387], ["In", "2e", 0.5962, 0.25, 0.1692], ["In", "2e", 0.9824, 0.25, 0.7048], ["S", "2e", 0.1049, 0.25, 0.4515], ["S", "2e", 0.2396, 0.25, 0.7976], ["S", "2e", 0.5616, 0.25, 0.3961], ["S", "2e", 0.5895, 0.25, 0.9283], ["S", "2e", 0.7606, 0.25, 0.7449], ["S", "2e", 0.9631, 0.25, 0.101]], "relaxed_in": "r²SCAN", "starting_structure": "a calculated one from the Alexandria database"}, "values": {"host_band_gap_eV": 1.98, "stable_charges": [2, 0], "further_charges_may_be_stable": true, "transition_levels": [{"charges": "+2/0", "above_valence_band_eV": 1.3, "below_conduction_band_eV": 0.67}]}, "ground_state": {"method": "r²SCAN", "program": "our DFT code", "energy_above_hull_meV_per_atom": 34, "magnetic_order": "none"}, "notes_on_the_results": {"notes": ["VASP then ran HSE06 on four of the defect's structures and on the perfect cell, with the atoms held. Those are the states that were stable in r²SCAN or might become so, and the hybrid hasn't tested any other charge. The valence-band top is the perfect cell's highest level, moved by r²SCAN's step from its k-point to the true top, and the gap of 2.0 eV is HSE06's by our DFT code.", "As the Fermi level rises through the gap, the defect's charge goes from +2 to 0. (+2/0) lies 1.30 eV above the valence-band top and 0.67 eV below the conduction-band bottom. It takes more than one electron at once (negative U), and there the charge +1 lies 0.40 eV higher. No negative state was found to be stable in the gap.", "Counting from the valence-band top, the study from r²SCAN's energies, in the same gap, has (+2/0) at 1.24 eV.", "At a charge of +2, its 3 nearest In (at first 2.54 Å away) move about 0.35 Å outwards. At a charge of 0, one In atom nearby moves 1.4 Å towards the site, and then has 3 S at 2.73 Å and 1 In at 3.32 Å.", "No run was made at a negative charge, since the search stops where PBEsol shows no level of the defect's own for more electrons, so such a state isn't ruled out."]}, "run_times": {"this_property": ["Our DFT code, r²SCAN single point (20 atoms, 24 k-points): 14 s on 4 vCPUs (Intel Xeon 6975P-C).", "Our DFT code, HSE06 single point with band energies (20 atoms, 30 k-points, bands at 3 k-points): 3.9 min on 16 vCPUs (AMD EPYC).", "Our DFT code, r²SCAN single point with band energies (20 atoms, 48 k-points, bands at 4 k-points): 21 s on 4 vCPUs (Intel Xeon).", "Our DFT code, r²SCAN DFPT Γ-point phonons, permittivity and Born charges with their ground state (20 atoms, 40 k-points, further k-points of its own for the field's response): 5.2 min on 4 vCPUs (AMD EPYC).", "pydefect, finite-size charge corrections, 18 runs: 2 to 3 s each on 4 vCPUs, summing to 42 s.", "Its runs, timed or not, include those on the perfect crystal, and the semilocal search for the defect's structures."]}}